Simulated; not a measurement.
{"formula": "Cs2Mg2S3", "space_group": "C2/m", "property": "orbital make-up of the electronic states", "method": {"name": "r²SCAN+rVV10, with Löwdin's projections of the states", "program": "our DFT code", "known_error": "In our tests on 61 crystals, our DFT code and VASP agreed within 0.05 eV on a centre and 1 point on a share nine times in ten, but another choice of orbitals often changes a share by 10 to 60% of itself, and typically moves a centre by 0.1 eV, or by 0.3 for an early metal's d and 0.7 for a metal's p."}, "notes": ["Our DFT code projects the states on free atoms' orbitals, made orthogonal by Löwdin's method, and our own script averages over energy, so counts and shares are approximate.", "A shell's centre is the mean energy of the middle 80% of its filled states, over all its element's atoms, and its marks are the means around their 10% and 90% points. Its count includes its share of the bonds, so a formally empty shell has one too.", "Energies are from the valence-band top, and states are counted down to −17 eV. A shell may have gaps between its marks, so its centre is a mean and needn't be a level. Weight in a distant band can pull a mark far out, and the centre too.", "The shares of the highest filled and the lowest empty state are means over any states that are degenerate with them. Those within 0.3 eV can differ, since a flatter band nearby can outweigh that state.", "The empty d shell of Cs isn't projected on, so the other atoms' shares take in part of that weight.", "These states are calculated without spin–orbit coupling, which would split Cs 5p.", "The remaining notes are on the crystal's structure and ground state.", "The gap in r²SCAN+rVV10 is typically 20 to 30% too narrow, by our tests."], "caution": "Some of these results are doubtful; see the notes after them.", "values": {"filled_shells": {"Cs 5p": {"electrons_per_atom": 6.0, "centre_eV": -8.12, "lower_mark_eV": -8.5, "upper_mark_eV": -7.7}, "S 3p": {"electrons_per_atom": 5.4, "centre_eV": -1.62, "lower_mark_eV": -3.2, "upper_mark_eV": -0.5}}, "shares_within_0.3_eV_of_the_valence_band_top_percent": {"S 3p": 96, "the rest": 4}, "shares_within_0.3_eV_of_the_conduction_band_bottom_percent": {"S 3p": 3, "the rest": 97}, "shares_of_the_highest_filled_state_percent": {"S 3p": 97, "the rest": 3}, "shares_of_the_lowest_empty_state_percent": {"the rest": 100}}, "structure": {"cell": {"a": 13.685, "b": 4.159, "c": 8.591, "beta": 123.27}, "sites": [["Cs", "4i", 0.4294, 0, 0.6446], ["Mg", "4i", 0.1916, 0, 0.0658], ["S", "2a", 0, 0, 0], ["S", "4i", 0.1955, 0, 0.7775]], "relaxed_in": "r²SCAN+rVV10", "starting_structure": "a calculated one from the Alexandria database"}, "ground_state": {"method": "r²SCAN+rVV10", "program": "our DFT code", "energy_above_hull_meV_per_atom": 22, "magnetic_order": "none"}, "notes_on_the_results": {"notes": ["The highest energy at which Cs 5p holds most of the states is −7.61 eV, and the next band begins 3.90 eV above that.", "The rest of the states lies in shells that aren't named, such as most elements' outer s, or in no orbital, as between the atoms. At the conduction-band bottom it is so large that the named shells are a poor description. Most metals' empty p shells aren't projected on, so their neighbours' counts and shares take in part of that weight."]}, "run_times": {"this_property": ["Our DFT code, r²SCAN+rVV10 single point with density of states (7 atoms, 7×7×7 k-mesh, 15×15×15 k-mesh for the density of states): 32 s on 16 vCPUs (AMD EPYC)."]}}